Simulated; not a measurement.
{"material": "amorphous SiO₂/largely crystalline HfO₂ with an oxide layer of 50% Dy and 50% Ra", "family": "dipole layers between amorphous silica and largely crystalline hafnia", "design": {"dopant": "Dy", "codopant": "Ra", "share": 50}, "added_cations_1e14_per_cm2": {"Dy": 3.63, "Ra": 3.63}, "method": "Learned potentials made this structure. NEP89 quenched the two films, and PET-MAD relaxed them, and then, with every mass set to 25 u, melted the middle of the stack at 5000 K, held it at 3200 K for 4.5 ps, cooled it to 1400 K in 9 ps and then to 100 K, and relaxed it. r²SCAN in our DFT code at 500 eV (PAW, Γ point, dipole correction) then relaxed it for up to 12 steps, towards 0.12 eV/Å. Atoms tagged 0 stayed where the potentials put them, and those tagged 2 moved as one body. The undoped stacks' and crystalline oxides' values were calculated beforehand in our DFT code, with the same PAW files. A threshold shift is the vacuum step of a blank, which is the same stack with a layer of HfO₂, less this stack's. The learned potential is poor for open 4f shells, so it melted Y in place of Dy, and only the DFT relaxation tells the two apart. There Dy is trivalent, with its 4f electrons held in the core, so their levels are left out of the gap.", "check_against_measurements": "This method missed its check: for six elements, differences between mean shifts were 0.32 V off, where 0.25 was allowed and predicting no change gives 0.44. That supports a large change's direction, and not its size. The other quantities are unchecked. Measured with Dy alone, in other stacks: about −0.25 V from a 1 nm cap, of which an unknown share reached the interface (Van Elshocht et al., Journal of Vacuum Science and Technology B 27, 209, 2009). No measured shift was compared for Ra.", "limits": "There is no silicon channel, gate metal or fixed charge, and the layer was put at the interface by hand. The potentials have no explicit long-range electrostatics. PET-MAD's energies favour large dipoles more than r²SCAN's do, so it probably exaggerates differences between layers. The slab's free faces can set its gap. The melt's height is fixed by an assumed volume for each oxide, which the added thickness mostly repeats.", "note": "This is one small glass. Its step scatters from glass to glass by 0.6 to 1.2 V, depending on the layer, so only the mean of many is a prediction. A state's shares are as our DFT code divides it among the atoms, and another division would give other shares.", "caution": "Some of these results are doubtful; see the notes after them.", "zero_of_the_shifts": "The blank only adds HfO₂ to HfO₂, which should shift nothing, yet its vacuum step lies 0.26 ± 0.05 V from that of the stack with no layer, for an unknown cause. So the zero of these shifts is unsure by about that much, and those from the blank were mostly more negative than the measured ones.", "threshold_shift_of_all_cells_V": {"mean": -0.805, "standard_error": 0.084, "cells": 126, "mean_from_the_stack_with_no_layer": -0.534}, "r2SCAN": {"vacuum_step_hafnia_less_silica_eV": 2.152, "slab_gap_eV": 1.346, "highest_filled_state_shares": {"O": 0.92, "Si": 0.0, "Hf": 0.02, "Dy": 0.03, "Ra": 0.03}, "lowest_empty_state_shares": {"O": 0.52, "Si": 0.47, "Hf": 0.0, "Dy": 0.01, "Ra": 0.0}, "threshold_shift_V": -2.606, "largest_force_left_eV_per_angstrom": 0.692, "dopants": {"Dy": {"effective_coordination_number": 5.23, "oxygen_bond_angstrom": 2.249, "share_of_its_oxygens_on_Si": 0.67, "share_of_its_oxygens_on_Hf": 0.43}, "Ra": {"effective_coordination_number": 6.46, "oxygen_bond_angstrom": 2.79, "share_of_its_oxygens_on_Si": 0.36, "share_of_its_oxygens_on_Hf": 0.68}}, "Si_O_Si_bridges": 39, "oxygens_on_one_Si": 16, "O_O_bonds": 0}, "structure_from_the_learned_potentials": {"cell_angstrom": [10.5, 10.5, 30.0], "elements": "O O Si Si Si O O O Si O O Si O O Si O Si O Si Si O O O O O Si O Si O O O O Si O Si Si O O Si O O O O Si O O O O O O Si O O Si O O O O O O Si O Si O Si Si O O O Si Si O O O O O O O Hf O O Hf O Hf O Hf Hf O Hf O Hf Hf O O Hf O O O Hf O O O O O O Hf O O Hf O O Hf O O Hf O Hf O Hf O Hf Hf Hf O Hf O Hf O O O Hf O O O O O O O O O Hf O O Hf O Dy O O O O Ra Dy O O O O Dy Ra Ra Ra O Dy", "tags": "111000111001100110111010000111100000001000100111101011110011111010111000221111211121221112211211222122211221112111112111122122111212121122111112111111111111111111", "positions_angstrom": [[4.818, 10.356, 11.193], [9.812, 1.383, 9.958], [8.521, 5.251, 10.585], [5.177, 0.056, 6.994], [10.236, 8.836, 7.38], [8.065, 0.122, 8.693], [10.003, 10.086, 13.724], [2.282, 10.433, 10.407], [6.098, 3.269, 11.3], [1.141, 4.42, 7.773], [4.697, 5.555, 5.813], [2.417, 10.209, 16.59], [9.67, 4.095, 10.54], [2.021, 5.082, 5.408], [1.091, 3.98, 6.207], [8.374, 6.47, 9.476], [3.279, 9.82, 11.56], [6.965, 6.523, 6.956], [9.303, 10.348, 9.75], [5.54, 5.059, 9.727], [2.003, 5.695, 10.095], [5.476, 10.496, 8.557], [5.211, 6.566, 10.092], [4.266, 1.364, 6.595], [8.49, 2.088, 6.964], [3.159, 6.142, 5.939], [2.283, 10.496, 5.623], [5.204, 0.815, 9.943], [8.32, 5.93, 12.021], [1.495, 2.61, 10.252], [4.096, 6.043, 12.534], [9.384, 10.019, 6.584], [2.674, 8.983, 6.137], [4.204, 9.258, 6.714], [2.622, 1.268, 6.607], [8.585, 3.684, 6.62], [8.774, 4.814, 7.801], [2.877, 6.382, 7.526], [2.403, 1.379, 9.693], [6.706, 0.15, 6.387], [2.934, 7.616, 5.255], [1.292, 8.655, 6.968], [0.387, 7.953, 12.228], [8.154, 0.487, 7.115], [1.854, 2.555, 6.028], [6.208, 7.672, 12.205], [2.327, 2.995, 14.49], [6.436, 3.41, 12.809], [1.684, 5.663, 14.181], [9.471, 7.399, 7.187], [1.965, 4.444, 15.182], [7.084, 4.106, 6.029], [4.771, 3.999, 10.666], [10.444, 2.604, 10.852], [6.367, 1.822, 10.572], [2.521, 1.115, 17.476], [10.009, 3.853, 5.774], [5.543, 4.683, 8.177], [7.171, 0.177, 15.813], [7.016, 6.276, 14.357], [7.468, 6.969, 13.004], [0.654, 4.322, 16.124], [9.719, 8.973, 12.584], [2.164, 1.002, 8.167], [4.807, 7.119, 11.626], [2.068, 5.464, 8.589], [10.421, 2.281, 12.396], [3.957, 1.818, 9.727], [3.259, 8.951, 17.2], [8.352, 6.4, 7.819], [6.032, 5.204, 6.703], [10.206, 9.215, 8.96], [9.514, 3.357, 23.1], [2.008, 10.217, 22.482], [10.245, 1.882, 21.181], [7.243, 2.763, 18.862], [5.318, 0.451, 18.07], [8.641, 1.388, 17.548], [3.45, 8.618, 22.93], [2.69, 10.217, 19.581], [5.317, 4.331, 19.863], [8.919, 1.705, 19.557], [10.092, 8.701, 24.745], [6.024, 3.757, 21.791], [2.038, 1.622, 24.407], [3.219, 1.581, 22.744], [3.56, 2.278, 16.033], [5.104, 5.738, 21.986], [4.093, 4.754, 18.401], [4.267, 3.399, 22.896], [8.825, 1.438, 22.896], [0.953, 0.088, 20.7], [3.461, 7.998, 20.978], [6.949, 4.774, 23.641], [6.113, 0.068, 21.763], [8.621, 8.487, 17.224], [9.904, 7.051, 22.859], [7.351, 7.764, 24.672], [6.076, 6.638, 23.72], [6.074, 9.208, 20.213], [10.019, 10.192, 22.605], [1.643, 3.573, 22.607], [2.119, 8.669, 24.56], [6.945, 2.154, 22.526], [7.043, 4.433, 10.327], [0.765, 6.944, 24.32], [1.862, 6.833, 22.622], [2.284, 1.754, 20.889], [5.462, 7.329, 20.624], [2.483, 5.162, 20.837], [2.031, 5.048, 24.63], [3.798, 1.471, 19.185], [10.172, 0.122, 19.158], [7.806, 3.212, 15.839], [6.555, 1.696, 17.116], [7.738, 4.525, 20.999], [8.858, 5.261, 22.861], [5.389, 2.287, 15.338], [1.153, 3.468, 20.449], [10.305, 1.766, 15.525], [1.03, 6.543, 20.801], [3.162, 5.194, 22.921], [0.65, 3.406, 24.301], [4.215, 6.854, 18.854], [8.521, 8.56, 23.267], [10.034, 1.441, 24.588], [2.719, 8.25, 19.052], [10.274, 5.083, 21.037], [4.657, 2.786, 17.726], [7.518, 10.354, 23.264], [9.611, 3.211, 16.838], [10.055, 5.232, 24.641], [10.336, 3.091, 18.842], [5.535, 8.409, 22.483], [7.582, 7.04, 22.168], [6.872, 6.743, 19.325], [4.08, 6.784, 23.982], [4.446, 0.042, 23.168], [0.967, 9.592, 16.31], [7.939, 0.51, 20.816], [7.294, 4.826, 18.907], [4.888, 1.538, 20.94], [1.358, 6.782, 18.763], [0.826, 10.291, 24.194], [3.294, 4.506, 16.188], [1.963, 6.519, 12.253], [0.864, 8.557, 20.497], [3.042, 0.43, 15.26], [5.868, 5.075, 17.296], [8.463, 8.196, 13.313], [10.432, 6.874, 16.351], [6.201, 4.432, 15.197], [2.671, 3.374, 19.027], [9.036, 9.73, 11.235], [2.611, 10.182, 12.911], [8.826, 5.046, 17.636], [1.165, 1.1, 13.877], [5.997, 8.455, 16.786], [7.612, 1.119, 13.495], [8.72, 8.453, 19.731], [3.545, 8.186, 11.377], [9.418, 10.331, 16.329]]}, "structure_after_r2SCAN": {"cell_angstrom": [10.5, 10.5, 30.0], "elements": "O O Si Si Si O O O Si O O Si O O Si O Si O Si Si O O O O O Si O Si O O O O Si O Si Si O O Si O O O O Si O O O O O O Si O O Si O O O O O O Si O Si O Si Si O O O Si Si O O O O O O O Hf O O Hf O Hf O Hf Hf O Hf O Hf Hf O O Hf O O O Hf O O O O O O Hf O O Hf O O Hf O O Hf O Hf O Hf O Hf Hf Hf O Hf O Hf O O O Hf O O O O O O O O O Hf O O Hf O Dy O O O O Ra Dy O O O O Dy Ra Ra Ra O Dy", "tags": "111000111001100110111010000111100000001000100111101011110011111010111000221111211121221112211211222122211221112111112111122122111212121122111112111111111111111111", "positions_angstrom": [[4.783, 10.484, 11.205], [9.904, 1.416, 9.84], [8.556, 5.251, 10.586], [5.177, 0.056, 6.994], [10.236, 8.836, 7.38], [8.065, 0.122, 8.693], [10.155, 10.029, 13.568], [2.256, 10.682, 10.588], [6.146, 3.276, 11.302], [1.141, 4.42, 7.773], [4.697, 5.555, 5.813], [2.861, 10.142, 16.266], [9.691, 4.085, 10.521], [2.021, 5.082, 5.408], [1.091, 3.98, 6.207], [8.414, 6.468, 9.46], [3.319, 9.745, 11.466], [6.965, 6.523, 6.956], [9.326, 10.392, 9.737], [5.609, 5.05, 9.718], [1.986, 5.83, 10.068], [5.476, 10.496, 8.557], [5.369, 6.592, 9.894], [4.266, 1.364, 6.595], [8.49, 2.088, 6.964], [3.159, 6.142, 5.939], [2.283, 10.496, 5.623], [5.225, 0.87, 9.937], [8.318, 5.913, 12.006], [1.545, 2.782, 10.052], [4.194, 6.24, 12.304], [9.384, 10.019, 6.584], [2.674, 8.983, 6.137], [4.204, 9.258, 6.714], [2.622, 1.268, 6.607], [8.585, 3.684, 6.62], [8.774, 4.814, 7.801], [2.877, 6.382, 7.526], [2.448, 1.494, 9.669], [6.706, 0.15, 6.387], [2.934, 7.616, 5.255], [1.292, 8.655, 6.968], [0.258, 7.914, 11.903], [8.154, 0.487, 7.115], [1.854, 2.555, 6.028], [6.326, 7.761, 11.97], [2.622, 2.797, 14.254], [6.527, 3.498, 12.775], [1.929, 5.512, 13.92], [9.471, 7.399, 7.187], [2.332, 4.286, 14.895], [7.084, 4.106, 6.029], [4.822, 4.032, 10.677], [10.548, 2.628, 10.772], [6.404, 1.854, 10.53], [2.971, 1.001, 17.211], [10.009, 3.853, 5.774], [5.543, 4.683, 8.177], [7.558, 0.115, 15.684], [6.923, 6.341, 14.242], [7.456, 7.021, 12.923], [1.118, 4.176, 15.962], [9.7, 8.963, 12.464], [2.164, 1.002, 8.167], [4.927, 7.252, 11.361], [2.068, 5.464, 8.589], [10.683, 2.203, 12.272], [4.01, 1.892, 9.605], [3.464, 8.797, 16.943], [8.352, 6.4, 7.819], [6.032, 5.204, 6.703], [10.206, 9.215, 8.96], [10.039, 3.251, 22.934], [2.534, 10.112, 22.315], [10.726, 1.782, 21.013], [7.713, 2.668, 18.672], [5.723, 0.38, 17.899], [9.105, 1.3, 17.357], [3.976, 8.512, 22.764], [3.152, 10.134, 19.386], [5.782, 4.194, 19.759], [9.408, 1.605, 19.373], [10.618, 8.596, 24.578], [6.57, 3.663, 21.682], [2.564, 1.517, 24.24], [3.745, 1.476, 22.577], [3.988, 2.205, 15.812], [5.624, 5.647, 21.823], [4.531, 4.668, 18.406], [4.793, 3.294, 22.73], [9.351, 1.333, 22.729], [1.433, -0.02, 20.552], [3.947, 7.917, 20.827], [7.475, 4.668, 23.474], [6.625, -0.025, 21.59], [9.116, 8.377, 16.954], [10.43, 6.946, 22.693], [7.877, 7.659, 24.505], [6.601, 6.532, 23.553], [6.548, 9.12, 20.024], [10.544, 10.087, 22.438], [2.169, 3.468, 22.44], [2.645, 8.564, 24.394], [7.453, 2.029, 22.366], [7.1, 4.412, 10.264], [1.29, 6.838, 24.154], [2.388, 6.727, 22.455], [2.757, 1.652, 20.731], [5.972, 7.257, 20.464], [3.016, 5.054, 20.629], [2.557, 4.943, 24.463], [4.244, 1.367, 19.002], [10.69, 0.055, 18.977], [8.122, 3.235, 15.723], [6.974, 1.606, 16.942], [8.258, 4.381, 20.822], [9.384, 5.155, 22.695], [5.812, 2.206, 15.155], [1.614, 3.351, 20.289], [10.496, 1.762, 15.191], [1.547, 6.44, 20.659], [3.688, 5.088, 22.754], [1.176, 3.3, 24.134], [4.725, 6.814, 18.707], [9.047, 8.455, 23.1], [10.56, 1.335, 24.422], [3.205, 8.175, 18.899], [10.802, 4.973, 20.908], [5.05, 2.752, 17.519], [8.044, 10.249, 23.098], [9.992, 3.144, 16.674], [10.58, 5.126, 24.475], [10.789, 3.012, 18.674], [6.061, 8.303, 22.316], [8.108, 6.934, 22.009], [7.381, 6.63, 19.195], [4.606, 6.679, 23.815], [4.972, -0.064, 23.002], [1.386, 9.807, 15.731], [8.442, 0.404, 20.635], [7.765, 4.728, 18.754], [5.342, 1.39, 20.76], [1.924, 6.634, 18.622], [1.352, 10.185, 24.028], [3.78, 4.402, 15.732], [2.082, 6.792, 12.224], [1.361, 8.447, 20.301], [3.597, 0.341, 14.974], [6.253, 5.045, 17.236], [8.48, 8.212, 13.243], [11.013, 6.767, 16.329], [6.37, 4.428, 15.175], [3.097, 3.248, 18.848], [8.975, 9.827, 11.194], [2.665, 9.509, 12.874], [9.287, 4.957, 17.475], [1.459, 0.849, 13.851], [6.436, 8.282, 16.742], [8.118, 1.45, 13.525], [9.186, 8.422, 19.51], [3.714, 8.267, 10.838], [9.713, 10.205, 16.06]]}, "notes_on_the_results": {"known_limit": "Where our DFT code holds a lanthanide's 4f shell in the core, it uses pslibrary's PAW files with an added f projector. That projector was set by agreement with VASP, so a repeat in VASP isn't wholly independent. "}, "run_times": ["melt and quench of 2 cells with the learned potential PET-MAD, 64 runs (162 atoms): 3,016 to 5,166 s each on 4 vCPUs (AMD EPYC, Intel Xeon).", "r²SCAN relaxation in our DFT code, 126 runs (162 atoms): 286 to 3,027 s each on 16 vCPUs (AMD EPYC, Intel Xeon).", "HSE06 single point in our DFT code, 4 runs (162 atoms): 567 to 840 s each on 16 vCPUs (AMD EPYC)."]}